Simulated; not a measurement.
{"stack": "Ge on Si₀.₂₅Ge₀.₇₅(001)", "model": "The clean cell has 192 atoms and is 11.2 × 11.2 Å in the plane. It repeats 17 Å of Ge and 17 Å of Si₀.₂₅Ge₀.₇₅, with no vacuum. The cell is a coherent (001) superlattice of 17 Å of Ge and 17 Å of Si₀.₂₅Ge₀.₇₅, with Si₀.₂₅Ge₀.₇₅'s r²SCAN lattice constant in the plane (a = 5.610 Å). The Ge is compressed by 1.2%. The alloy is quasi-random, with nearly its mean composition in each plane, and its band edges are those of a small cell that was chosen to match larger random ones'. It was built from the ideal lattices, and r²SCAN relaxed its atoms and, with the alloy ordered, its period.", "method": "Plane-wave PAW DFT, with waves that fade out about a cutoff of 510 eV and end at 561, the one k-point (¼, ¼, ¼) and 0.01 eV of Gaussian smearing. The meta-GGA r²SCAN and the screened hybrid HSE06 each relaxed all the atoms, at a fixed lattice. A layer's band edges are calculated apart, in the same functional on a k-mesh, and lined up by the potential at its inner atoms. They are the bulk material's, and lack a thin layer's confinement, though a monolayer's are those of the lone sheet. A crystal's have r²SCAN's shift from spin–orbit coupling, which nothing else has, and a glass's lie in the tails of its bands. The edges of Ge are its own crystal's, with the stack's lattice, over the whole zone and with r²SCAN's shift from spin–orbit coupling. The edges of Si₀.₂₅Ge₀.₇₅ are its own crystal's, with the stack's lattice, over the whole zone and with r²SCAN's shift from spin–orbit coupling.", "known_errors": "Against 7 measured valence offsets of heterojunctions, HSE06 was 0.12 eV off on average (23% of their size). That missed our marks, but beat predicting no change between like cases. G₀W₀'s edges aren't shown to be better than the hybrids'.", "band_offsets": [{"at": "interface 1, the (001) interface of Ge under Si₀.₂₅Ge₀.₇₅", "from": "Ge", "into": "Si₀.₂₅Ge₀.₇₅", "barrier for holes, eV": {"HSE06": 0.23, "HISS": 0.24, "TASK": 0.23, "r²SCAN": 0.22}, "barrier for electrons, eV": {"HSE06": -0.05, "HISS": -0.05, "TASK": -0.13, "r²SCAN": -0.07}}, {"at": "interface 2, the (001) interface of Si₀.₂₅Ge₀.₇₅ under Ge", "from": "Ge", "into": "Si₀.₂₅Ge₀.₇₅", "barrier for holes, eV": {"HSE06": 0.23, "HISS": 0.24, "TASK": 0.22, "r²SCAN": 0.22}, "barrier for electrons, eV": {"HSE06": -0.05, "HISS": -0.05, "TASK": -0.13, "r²SCAN": -0.06}}], "layers": [{"material": "Ge", "heights_angstrom": [0.0, 17.1], "bulk_gap_eV": {"HSE06": 0.66, "HISS": 0.92, "TASK": 0.73, "r²SCAN": 0.33}, "the edges' shifts by G₀W₀ from HSE06, in the bulk crystal, eV": {"valence": -0.52, "conduction": -0.37}, "HSE06's slope of an electron's energy along z, eV/nm, by a fit that is drawn towards zero where the sites scatter": 0.0}, {"material": "Si₀.₂₅Ge₀.₇₅", "heights_angstrom": [17.1, 34.0], "bulk_gap_eV": {"HSE06": 0.83, "HISS": 1.11, "TASK": 0.82, "r²SCAN": 0.48}, "the edges' shifts by G₀W₀ from HSE06, in the bulk crystal, eV": {"valence": -0.53, "conduction": -0.35}, "HSE06's slope of an electron's energy along z, eV/nm, by a fit that is drawn towards zero where the sites scatter": 0.0}], "this_cell's_own_gap_at_its_k_point_eV": {"HSE06": 1.21, "HISS": 1.5, "TASK": 1.27, "r²SCAN": 0.84}, "structure_in_HSE06": {"lattice_angstrom": [[11.221, 0.0, 0.0], [0.0, 11.221, 0.0], [0.0, 0.0, 33.984]], "symbols": ["Ge", "Ge", "Ge", "Ge", "Ge", "Ge", "Ge", "Ge", "Ge", "Ge", "Ge", "Ge", "Ge", "Ge", "Ge", "Ge", "Ge", "Ge", "Ge", "Ge", "Ge", "Ge", "Ge", "Ge", "Ge", "Ge", "Ge", "Ge", "Ge", "Ge", "Ge", "Ge", "Ge", "Ge", "Ge", "Ge", "Ge", "Ge", "Ge", "Ge", "Ge", "Ge", "Ge", "Ge", "Ge", "Ge", "Ge", "Ge", "Ge", "Ge", "Ge", "Ge", "Ge", "Ge", "Ge", "Ge", "Ge", "Ge", "Ge", "Ge", "Ge", "Ge", "Ge", "Ge", "Ge", "Ge", "Ge", "Ge", "Ge", "Ge", "Ge", "Ge", "Ge", "Ge", "Ge", "Ge", "Ge", "Ge", "Ge", "Ge", "Ge", "Ge", "Ge", "Ge", "Ge", "Ge", "Ge", "Ge", "Ge", "Ge", "Ge", "Ge", "Ge", "Ge", "Ge", "Ge", "Ge", "Ge", "Si", "Si", "Ge", "Ge", "Ge", "Ge", "Si", "Ge", "Ge", "Ge", "Si", "Ge", "Ge", "Ge", "Ge", "Si", "Ge", "Si", "Ge", "Ge", "Ge", "Ge", "Ge", "Si", "Ge", "Ge", "Ge", "Ge", "Ge", "Si", "Ge", "Ge", "Si", "Ge", "Si", "Ge", "Ge", "Ge", "Si", "Ge", "Ge", "Ge", "Ge", "Ge", "Ge", "Si", "Ge", "Ge", "Si", "Ge", "Ge", "Si", "Ge", "Ge", "Ge", "Ge", "Ge", "Ge", "Si", "Ge", "Ge", "Si", "Ge", "Ge", "Si", "Si", "Ge", "Ge", "Ge", "Ge", "Ge", "Si", "Ge", "Ge", "Ge", "Ge", "Si", "Ge", "Ge", "Ge", "Si", "Ge", "Ge", "Ge", "Si", "Ge", "Ge", "Ge", "Ge", "Ge", "Ge", "Si", "Ge", "Si"], "positions_angstrom": [[1.42, 4.23, 0.69], [1.4, 9.81, 0.72], [7.05, 4.23, 0.68], [7.01, 9.83, 0.71], [4.22, 1.41, 0.72], [4.17, 6.98, 0.7], [9.81, 1.42, 0.71], [9.79, 6.98, 0.7], [0.0, 0.0, 2.13], [0.0, 5.61, 2.13], [5.61, 0.0, 2.15], [5.61, 5.6, 2.12], [2.81, 2.81, 2.13], [2.8, 8.4, 2.14], [8.42, 2.82, 2.14], [8.41, 8.41, 2.12], [1.4, 1.41, 3.56], [1.4, 7.01, 3.58], [7.01, 1.41, 3.57], [7.0, 7.02, 3.56], [4.21, 4.21, 3.56], [4.21, 9.81, 3.57], [9.83, 4.21, 3.57], [9.82, 9.81, 3.56], [0.0, 2.8, 5.0], [0.0, 8.42, 5.0], [5.61, 2.81, 5.0], [5.61, 8.41, 5.0], [2.8, 0.0, 4.99], [2.81, 5.61, 4.99], [8.42, 0.0, 4.99], [8.41, 5.62, 4.99], [1.41, 4.21, 6.43], [1.4, 9.82, 6.43], [7.01, 4.21, 6.43], [7.01, 9.82, 6.43], [4.21, 1.4, 6.43], [4.21, 7.01, 6.43], [9.82, 1.4, 6.43], [9.81, 7.01, 6.43], [0.0, 0.0, 7.86], [0.0, 5.61, 7.85], [5.61, 0.0, 7.85], [5.61, 5.61, 7.86], [2.81, 2.8, 7.86], [2.8, 8.42, 7.85], [8.42, 2.8, 7.85], [8.41, 8.42, 7.86], [1.4, 1.4, 9.29], [1.4, 7.01, 9.29], [7.01, 1.4, 9.29], [7.01, 7.01, 9.29], [4.21, 4.21, 9.29], [4.21, 9.82, 9.29], [9.82, 4.21, 9.28], [9.82, 9.82, 9.29], [0.0, 2.81, 10.72], [0.0, 8.41, 10.72], [5.61, 2.81, 10.72], [5.61, 8.42, 10.71], [2.8, 0.0, 10.72], [2.8, 5.61, 10.71], [8.41, 0.0, 10.71], [8.42, 5.61, 10.72], [1.4, 4.21, 12.15], [1.4, 9.82, 12.15], [7.02, 4.21, 12.16], [7.01, 9.82, 12.15], [4.21, 1.4, 12.15], [4.21, 7.02, 12.14], [9.82, 1.4, 12.14], [9.82, 7.01, 12.15], [-0.01, 0.0, 13.57], [0.0, 5.61, 13.58], [5.61, 0.01, 13.58], [5.61, 5.62, 13.57], [2.81, 2.81, 13.57], [2.81, 8.42, 13.58], [8.42, 2.79, 13.58], [8.41, 8.41, 13.57], [1.4, 1.41, 15.0], [1.4, 7.01, 15.01], [7.01, 1.4, 15.03], [7.01, 7.01, 15.02], [4.21, 4.21, 15.0], [4.21, 9.82, 15.01], [9.82, 4.2, 15.01], [9.81, 9.82, 15.0], [0.0, 2.8, 16.44], [-0.01, 8.42, 16.42], [5.63, 2.84, 16.44], [5.63, 8.44, 16.45], [2.8, 0.01, 16.43], [2.81, 5.61, 16.43], [8.4, -0.03, 16.46], [8.4, 5.58, 16.44], [1.42, 4.2, 17.88], [1.38, 9.83, 17.86], [7.01, 4.21, 17.84], [7.01, 9.81, 17.86], [4.2, 1.43, 17.85], [4.21, 7.02, 17.86], [9.83, 1.38, 17.86], [9.81, 7.01, 17.84], [0.0, 0.0, 19.25], [0.01, 5.64, 19.29], [5.62, -0.01, 19.23], [5.65, 5.6, 19.25], [2.81, 2.8, 19.24], [2.77, 8.4, 19.28], [8.4, 2.82, 19.23], [8.38, 8.4, 19.26], [1.41, 1.41, 20.61], [1.38, 7.04, 20.69], [7.01, 1.4, 20.67], [7.03, 6.98, 20.67], [4.19, 4.19, 20.64], [4.22, 9.81, 20.66], [9.78, 4.24, 20.68], [9.86, 9.81, 20.65], [-0.01, 2.8, 22.05], [0.01, 8.41, 22.04], [5.6, 2.81, 22.1], [5.65, 8.39, 22.04], [2.82, 0.03, 22.07], [2.78, 5.64, 22.04], [8.44, -0.02, 22.08], [8.37, 5.62, 22.06], [1.4, 4.2, 23.46], [1.37, 9.82, 23.45], [7.02, 4.23, 23.44], [7.02, 9.79, 23.5], [4.21, 1.4, 23.47], [4.22, 7.02, 23.46], [9.84, 1.39, 23.5], [9.79, 7.04, 23.42], [0.0, -0.02, 24.87], [-0.03, 5.62, 24.85], [5.59, 0.02, 24.88], [5.65, 5.6, 24.85], [2.82, 2.77, 24.85], [2.83, 8.46, 24.88], [8.37, 2.81, 24.85], [8.43, 8.41, 24.86], [1.4, 1.35, 26.26], [1.41, 7.02, 26.25], [7.0, 1.41, 26.25], [7.06, 7.02, 26.28], [4.23, 4.19, 26.27], [4.2, 9.85, 26.28], [9.77, 4.23, 26.28], [9.81, 9.82, 26.24], [-0.01, 2.8, 27.66], [-0.01, 8.41, 27.66], [5.67, 2.81, 27.68], [5.62, 8.47, 27.65], [2.83, -0.02, 27.64], [2.8, 5.61, 27.67], [8.37, 0.01, 27.65], [8.4, 5.59, 27.7], [1.37, 4.22, 29.09], [1.43, 9.84, 29.04], [7.06, 4.2, 29.08], [7.01, 9.83, 29.06], [4.21, 1.38, 29.04], [4.23, 7.02, 29.05], [9.77, 1.43, 29.09], [9.81, 6.97, 29.08], [0.0, 0.01, 30.46], [-0.04, 5.58, 30.5], [5.66, 0.01, 30.46], [5.64, 5.59, 30.45], [2.8, 2.8, 30.47], [2.81, 8.4, 30.47], [8.4, 2.85, 30.49], [8.39, 8.43, 30.44], [1.39, 1.41, 31.89], [1.39, 6.96, 31.87], [7.04, 1.45, 31.84], [7.04, 6.99, 31.89], [4.2, 4.22, 31.89], [4.23, 9.82, 31.88], [9.79, 4.22, 31.86], [9.81, 9.82, 31.87], [-0.03, 2.85, 33.26], [-0.01, 8.4, 33.28], [5.64, 2.79, 33.26], [5.61, 8.39, 33.3], [2.81, 0.0, 33.29], [2.8, 5.6, 33.27], [8.4, 0.04, 33.25], [8.44, 5.59, 33.25]]}, "run_times": ["r²SCAN relaxation (192 atoms): 82 s on 16 vCPUs (AMD EPYC).", "r²SCAN single point with a search for lower states in the DFT code (192 atoms): 104 s on 32 vCPUs (AMD EPYC).", "HSE06 relaxation (192 atoms): 18 s on one H200.", "HSE06 single point with a search for lower states in the DFT code (192 atoms): 48 s on one H200.", "HISS single point with a search for lower states in the DFT code (192 atoms): 68 s on one H200.", "TASK single point with a search for lower states in the DFT code (192 atoms): 103 s on 32 vCPUs (AMD EPYC)."]}